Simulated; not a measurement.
{"formula": "La6CoRuSn2", "space_group": "I4/mmm", "property": "electric field gradients and quadrupole couplings", "method": {"name": "r²SCAN", "program": "dft", "known_error": "In our tests on 74 crystals, 83 quadrupole couplings of various elements lay typically 10% from the measured ones, and within 25% four times in five, though small ones can be far off."}, "notes": ["The gradients are for atoms at rest. Vzz is the tensor's principal value of largest size. A coupling is the size of eQVzz/h, for the isotope's tabulated quadrupole moment Q (Stone, IAEA, INDC(NDS)-0833, 2021). A site's number counts its element's sites in the structure's order.", "Spin–orbit coupling is left out, which can move the gradients at and beside Sn. In our tests it moved some heavy elements' by next to nothing, and Bi's in Bi₂Se₃ by over half.", "The remaining notes are on the crystal's structure and ground state.", "r²SCAN puts the magnetic metals Cr, Fe and Co too low in energy beside many of their compounds, so one that has been made can seem unstable, most of all where that element is among its competing phases."], "caution": "Some of these results are doubtful; see the notes after them.", "structure": {"cell": {"a": 7.595, "c": 10.631}, "sites": [["La", "4e", 0, 0, 0.2432], ["La", "8h", 0.2481, 0.2481, 0], ["Co", "2a", 0, 0, 0], ["Ru", "2b", 0, 0, 0.5], ["Sn", "4d", 0, 0.5, 0.25]], "relaxed_in": "r²SCAN", "starting_structure": "a calculated one from the Alexandria database"}, "values": {"sites": {"La1": {"Vzz_1e21_V_per_m2": 15.9, "asymmetry": 0.0, "isotope": "139La", "quadrupole_coupling_size_MHz": 79.4, "highest_NQR_line_MHz": 17.0}, "La2": {"Vzz_1e21_V_per_m2": 13.3, "asymmetry": 0.08, "isotope": "139La", "quadrupole_coupling_size_MHz": 66.2, "highest_NQR_line_MHz": 14.2}, "Co": {"Vzz_1e21_V_per_m2": 2.84, "asymmetry": 0.0, "Vzz_axis": "along c (towards a neighbouring La)", "isotope": "59Co", "quadrupole_coupling_size_MHz": 28.9, "highest_NQR_line_MHz": 6.19}, "Ru": {"Vzz_1e21_V_per_m2": -1.33, "asymmetry": 0.0, "isotope": "101Ru", "quadrupole_coupling_size_MHz": 14.8, "highest_NQR_line_MHz": 4.45}, "Sn": {"Vzz_1e21_V_per_m2": -0.62, "asymmetry": 0.0}}}, "ground_state": {"method": "r²SCAN", "program": "dft", "energy_above_hull_meV_per_atom": 68, "magnetic_order": "none"}, "notes_on_the_results": {"notes": ["By Löwdin's projections, Co's d orbitals hold 7.98 electrons, and dxy + dx²−y² − (dxz + dyz)/2 − dz² is +0.02, with z along the axis of Vzz. These counts move charge from anions to cations, so they compare only between sites with like neighbours, and to about 0.03 electron. A positive imbalance makes Vzz more positive, but uneven p orbitals, which aren't counted, often outweigh it.", "At La1, La2, Ru and Sn, a coarser mesh of k-points may change the gradient by up to a quarter, or by 0.04 × 10²¹ V/m² where it is small."]}, "run_times": {"this_property": ["r²SCAN single point with electric field gradients, 2 runs (10 atoms): 25 s (11×11×11 k-mesh) and 29 s (600 k-points) on 16 vCPUs.", "r²SCAN single point (10 atoms, 7×7×7 k-mesh): 45 s on 4 vCPUs (Intel Xeon).", "Together these used 17 vCPU-minutes."]}}